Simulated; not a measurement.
{"formula": "MgSiO3", "space_group": "P2_1/c", "property": "point defect", "of": {"defect": "interstitial H"}, "method": {"name": "HSE06 supercell at one k-point, with the atoms relaxed from where r²SCAN left them after a search in PBEsol, and corrected for its size, with r²SCAN's changes of energy in a larger supercell of 160 atoms", "program": "VASP 6.6.1, with our DFT code for the band gap and the permittivities, and pydefect 0.10.1 for the correction", "known_error": "Hydrogen's levels were 0.09 eV from measured ones on average in eight semiconductors, though in wide gaps it came out deep where a shallow state is also seen; those tests had no larger supercell and no relaxation in the hybrid."}, "notes": ["Charges from +1 to −1 were calculated, in a supercell of 80 atoms whose images lie 9.6 Å apart. There, at one mean-value k-point, away from Γ, VASP relaxed 36 defect structures with PBEsol, and then, with r²SCAN, the best at each charge that the defect held. A relaxation stops, often at its first step in the second functional, once it is predicted to gain under 4 meV more in the first or 8 meV in the second, and that gain is counted. One that runs out of steps may have up to 50 meV left. The size correction (after Kumagai and Oba) uses a static permittivity of 6.0 to 7.5 by axis.", "Only its likeliest places were calculated, so a lower one may have been missed. Only the nearest neighbours are listed, so longer bonds may be left out.", "The remaining notes are on the crystal's structure and ground state.", "The gap in r²SCAN is typically 20 to 30% too narrow, by our tests."], "caution": "Some of these results are doubtful; see the notes after them.", "structure": {"cell": {"a": 9.375, "b": 8.81, "c": 5.166, "beta": 103.28}, "sites": [["Mg", "4e", 0.2441, 0.0127, 0.4573], ["Mg", "4e", 0.2489, 0.6536, 0.4652], ["Si", "4e", 0.0536, 0.1629, 0.825], ["Si", "4e", 0.4567, 0.159, 0.2527], ["O", "4e", 0.1057, 0.193, 0.1543], ["O", "4e", 0.1239, 0.6604, 0.7474], ["O", "4e", 0.1344, 0.0176, 0.7447], ["O", "4e", 0.3665, 0.6604, 0.1797], ["O", "4e", 0.3769, 0.5009, 0.6979], ["O", "4e", 0.3938, 0.2185, 0.5115]], "relaxed_in": "r²SCAN", "starting_structure": "a measured one from the Crystallography Open Database"}, "values": {"host_band_gap_eV": 6.73, "stable_charges": [1, -1], "transition_levels": [{"charges": "+1/-1", "above_valence_band_eV": 4.64, "below_conduction_band_eV": 2.1}]}, "ground_state": {"method": "r²SCAN", "program": "our DFT code", "energy_above_hull_meV_per_atom": 0, "magnetic_order": "none"}, "notes_on_the_results": {"notes": ["VASP then relaxed the perfect cell and three of the defect's structures in HSE06, on the same lattice. The perfect cell's atoms moved by up to 0.01 Å, which gained 0.02 eV, and the defect's structures were given the same moves beforehand. The valence-band top is the perfect cell's highest level, moved by r²SCAN's step from its k-point to the true top. The gap of 6.73 eV is HSE06's by our DFT code on r²SCAN's structure, plus the 0.01 eV by which relaxing widened it at the cell's k-point.", "With r²SCAN, VASP also relaxed the states that are stable or nearly so in a larger supercell, of 160 atoms whose images lie 12.3 Å apart, and corrected them likewise. That changed their energies by 0.00 eV at +1, 0.00 eV at 0 and +0.01 eV at −1. HSE06 wasn't run in that cell, and its energies at those charges are given the same changes.", "As the Fermi level rises through the gap, the defect's charge goes from +1 to −1. (+1/−1) lies 4.64 eV above the valence-band top and 2.10 eV below the conduction-band bottom. It takes more than one electron at once (negative U), and there the charge 0 lies 1.31 eV higher.", "Counting from the valence-band top, the study from r²SCAN's energies, in HSE06's gap of 6.72 eV on r²SCAN's structure, has (+1/−1) at 4.61 eV.", "At a charge of +1, it has 1 O at 0.99 Å. At a charge of −1, it has 2 Si at 1.58 to 1.76 Å.", "The defect's own relaxation in HSE06 gained 0.02 eV at +1, 0.02 eV at 0 and 0.01 eV at −1.", "From H₂ gas at 1000 K and 1 bar, whatever else that would form, H⁺ costs −2.20 eV with the Fermi level at the valence-band top.", "HSE06 often makes so wide a gap too narrow, by a few tenths of an eV or, in the widest, by over 2 eV, so levels may lie further from one edge or both than is given, and one just inside the true gap may be missed."]}, "run_times": {"this_property": ["Our DFT code, r²SCAN single point (40 atoms, 24 k-points): 24 s on 4 vCPUs (Intel Xeon 6975P-C).", "Our DFT code, HSE06 single point with band energies (40 atoms, 16 k-points, bands at 4 k-points): 3.5 min on 16 vCPUs (AMD EPYC).", "Our DFT code, r²SCAN single point with band energies (40 atoms, 54 k-points, bands at 4 k-points): 43 s on 4 vCPUs (AMD EPYC 7R13).", "Our DFT code, r²SCAN DFPT Γ-point phonons, permittivity and Born charges with their ground state (40 atoms, 24 k-points, further k-points of its own for the field's response): 2.1 min on 16 vCPUs (AMD EPYC).", "pydefect, finite-size charge corrections, 38 runs: 2 s each on 4 vCPUs, summing to 76 s.", "Its runs, timed or not, include those on the perfect crystal, and the semilocal search for the defect's structures."]}}